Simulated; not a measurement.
{"formula": "Pb3BiV3O12", "space_group": "Cc", "property": "relaxed structure and ground state", "method": {"name": "SCAN", "program": "VASP 6.6.1", "in_general": "The crystal is relaxed with density functional theory in VASP, a plane-wave PAW code, using SCAN, a meta-GGA functional, with spin. DFT starts from a learned potential's guess (PET-MAD or PET-OMat) where that lies near the starting structure, and from the starting structure too where the guess goes far. A few collinear magnetic orders are tried wherever a moment survives, and the relaxation keeps the starting symmetry unless such an order lowers it. All this is at 0 K, for perfectly ordered crystals, without zero-point energy, spin–orbit coupling, a Hubbard U or long-range dispersion forces. VASP gives the energies, forces and stresses, and our own optimiser moves the atoms and the cell, with the stress corrected for the finite cutoff.", "caveats": ["Spin–orbit coupling, which is left out, may narrow this gap. In our tests on 266 insulators with bismuth, pooled over methods from PBE and r²SCAN to hybrids and G₀W₀, it took 0.45 eV off the gap in the median, and up to 1.7.", "The real crystal is cubic, with Pb and Bi mixed on one site. This is an ordered model of it."]}, "values": {"volume_Å3_per_atom": 16.36, "density_g_per_cm3": 6.28, "formation_energy_eV_per_atom": -2.059, "band_gap_eV": 2.87, "least_direct_gap_eV": 2.98, "magnetic_order": "none"}, "structure": {"cell": {"a": 10.758, "b": 15.212, "c": 9.311, "beta": 125.32}, "sites": [["Pb", "4a", 0, -0.0017, 0], ["Pb", "4a", 0.0814, 0.4228, 0.3482], ["Pb", "4a", 0.0978, 0.251, 0.6896], ["Bi", "4a", 0.3358, 0.1655, 0.3472], ["V", "4a", 0.2522, 0.3718, 0.1007], ["V", "4a", 0.3132, 0.0628, 0.9714], ["V", "4a", 0.443, 0.3107, 0.7172], ["O", "4a", 0.0521, 0.1164, 0.1933], ["O", "4a", 0.0676, 0.3466, 0.9244], ["O", "4a", 0.1481, 0.0801, 0.7729], ["O", "4a", 0.2526, 0.3295, 0.5741], ["O", "4a", 0.2595, 0.4043, 0.2794], ["O", "4a", 0.2823, 0.077, 0.1328], ["O", "4a", 0.3131, 0.4563, 0.0378], ["O", "4a", 0.3621, 0.2793, 0.1561], ["O", "4a", 0.381, 0.0428, 0.4905], ["O", "4a", 0.4448, 0.1336, 0.9958], ["O", "4a", 0.4785, 0.2068, 0.6751], ["O", "4a", 0.4896, 0.3214, 0.9248]], "relaxed_in": "SCAN", "starting_structure": "a calculated one from the Materials Project", "before_relaxation": {"space_group": "Cc", "cell": {"a": 11.003, "b": 15.57, "c": 9.503, "beta": 125.3}, "sites": [["Pb", "4a", 0, 0.0002, 0], ["Pb", "4a", 0.0864, 0.4191, 0.3472], ["Pb", "4a", 0.0964, 0.2487, 0.6815], ["Bi", "4a", 0.3428, 0.1626, 0.3451], ["V", "4a", 0.2538, 0.3735, 0.096], ["V", "4a", 0.3171, 0.0626, 0.9686], ["V", "4a", 0.4443, 0.3114, 0.7163], ["O", "4a", 0.055, 0.116, 0.1949], ["O", "4a", 0.0702, 0.3467, 0.9161], ["O", "4a", 0.1553, 0.0787, 0.7672], ["O", "4a", 0.2532, 0.3279, 0.5711], ["O", "4a", 0.2575, 0.405, 0.2728], ["O", "4a", 0.2792, 0.0784, 0.1244], ["O", "4a", 0.314, 0.4598, 0.0364], ["O", "4a", 0.3662, 0.2824, 0.1552], ["O", "4a", 0.3874, 0.0427, 0.491], ["O", "4a", 0.4486, 0.1339, 0.9962], ["O", "4a", 0.4806, 0.208, 0.675], ["O", "4a", 0.4862, 0.3248, 0.9222]]}}, "notes_on_the_results": {"notes": ["Relaxed Pb₃BiV₃O₁₂: space group Cc, 38 atoms in the primitive cell, 16.36 Å³ per atom, 6.28 g/cm³", "Neighbours: Pb1 and Pb3 have 6 O at 2.31 to 2.80 Å. Pb2 has 6 O (3 at 2.31 to 2.38 and 3 at 2.67 to 2.78 Å). Bi has 6 O (3 at 2.17 to 2.19 and 3 at 2.58 to 2.62 Å). V1, V2 and V3 have 4 O at 1.69 to 1.74 Å [VO₄ tetrahedron]. O1, O8 and O11 have 1 V at 1.71 to 1.72 Å, 1 Pb at 2.37 to 2.41 Å and 1 Bi at 2.58 to 2.62 Å. O2, O6 and O9 have 1 V at 1.73 to 1.74 Å, 1 Bi at 2.17 to 2.19 Å (V–O–Bi 142 to 143°) and 1 Pb at 2.78 to 2.80 Å. O3 and O5 have 1 V at 1.69 Å and 2 Pb at 2.36 to 2.68 Å. O4, O7, O10 and O12 have 1 V at 1.69 to 1.70 Å and 2 Pb (1 at 2.31 to 2.37 and 1 at 2.67 to 2.77 Å). The shortest Pb–V distance is 3.66 Å and Bi–V 3.67 Å.", "Formation energy: −2.059 eV per atom, from fcc Pb (space group Fm-3m), rhombohedral Bi (space group R-3m), bcc V (space group Im-3m, ferromagnetic in SCAN, unlike the real metal) and O₂ molecules.", "Magnetism: no moments survive from a start with parallel spins.", "Band gap (SCAN): 2.87 eV, indirect, from the zone-boundary point k = (1, 0, −0.5) to a point near k = (0.01, 0.43, 0). The least direct gap is 2.98 eV, at a point near k = (0.01, 1, −0.41). Spin–orbit coupling, which is left out, may narrow this gap. In our tests on 266 insulators with bismuth, pooled over methods from PBE and r²SCAN to hybrids and G₀W₀, it took 0.45 eV off the gap in the median, and up to 1.7. Here k is in the reciprocal axes of the conventional cell."]}, "run_times": {"this_calculation": ["The learned potential PET-OMat, first guess at the structure, which DFT may not use (38 atoms): 11 s on 4 vCPUs (AMD EPYC).", "VASP, SCAN single point, 2 runs (38 atoms): 12 min (8 k-points, spin-polarised, light settings) and 19 min (36 k-points) on 16 vCPUs.", "The learned potential PET-OMat, finite-difference Hessian to precondition DFT's relaxation (38 atoms): 21 s on 4 vCPUs (AMD EPYC).", "VASP, SCAN relaxation (38 atoms, 8 k-points, 6 steps): 56 min on 16 vCPUs (AMD EPYC).", "VASP, SCAN single point with band energies (38 atoms, 3×3×3 k-mesh, bands at 108 k-points): 2.4 h on 16 vCPUs (AMD EPYC).", "Together these used 61 vCPU-hours."]}}